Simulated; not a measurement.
{"formula": "Fe5Si", "space_group": "Cmmm", "property": "magnetic ground state among collinear orders", "method": {"name": "r²SCAN", "program": "dft", "known_error": "On metals of V to Ni other than oxides and halides in our tests, it told rightly whether a magnet has a net moment or is an antiferromagnet in 82 of 96, made strong magnets' net moments 14% too large on average, and gave moments to 13 of 22 that have no magnetic order. Its competing phases and elements may have used any of our builds. Put on one zero, their energies agreed within 0.13 meV per atom in nine of ten, but about one magnetic run in fifty ended in another state."}, "notes": ["The moments are spins alone, and a site's is that within a sphere whose radius is about 0.4 of its atom's shortest bond.", "A label such as Fe1 counts that element's sites, in the structure's order.", "Moments that are too large can reverse the polarisation's sign, as they do in iron.", "r²SCAN puts the magnetic metals Cr, Fe and Co too low in energy beside many of their compounds, so one that has been made can seem unstable, most of all where that element is among its competing phases.", "In our tests r²SCAN made most magnetic metals' net moments too large, a few by over half. A weak moment can be several times too large, and even a large one may not be real."], "caution": "Some of these results are doubtful; see the notes after them.", "structure": {"cell": {"a": 3.904, "b": 11.68, "c": 3.041}, "sites": [["Fe", "2a", 0, 0, 0], ["Fe", "4i", 0, 0.3341, 0], ["Fe", "4j", 0, 0.1637, 0.5], ["Si", "2c", 0.5, 0, 0.5]], "relaxed_in": "r²SCAN", "starting_structure": "a calculated one from the Alexandria database"}, "values": {"magnetic_order": "ferromagnetic", "kind_of_order_is_decided_in_this_method": true, "net_moment_μB_per_formula_unit": 12.53, "magnetisation_T": 2.11, "site_moments_μB": {"Fe1": 2.41, "Fe2": 2.65, "Fe3": 2.75, "Si": -0.14}, "spin_polarisation_at_fermi_level_percent": -35, "list_of_orders": [{"order": "parallel spins", "energy_meV_per_magnetic_atom": 0}, {"order": "spins opposed in half of the Fe1–Fe3 pairs at 2.44 Å, none of the Fe2–Fe3 pairs at 2.48 Å, none at 2.51 Å and all of the Fe2–Fe2 pairs at 3.87 Å", "energy_meV_per_magnetic_atom": 66}, {"order": "spins opposed in none of the Fe1–Fe3 pairs at 2.44 Å, half of the Fe2–Fe3 pairs at 2.48 Å, none at 2.51 Å and all of the Fe2–Fe2 pairs at 3.87 Å", "energy_meV_per_magnetic_atom": 115}, {"order": "spins opposed in all of the Fe1–Fe3 pairs at 2.44 Å, none of the Fe2–Fe3 pairs at 2.48 Å, none at 2.51 Å and none of the Fe2–Fe2 pairs at 3.87 Å", "energy_meV_per_magnetic_atom": 130}]}, "ground_state": {"method": "r²SCAN", "program": "dft", "energy_above_hull_meV_per_atom": 30}, "notes_on_the_results": {"notes": ["By their coarse meshes of k-points, the list's energies can be several meV off.", "The polarisation is averaged over about 0.1 eV, and is negative since it favours the minority spin.", "Another structure of this formula, one from Alexandria in space group P-3m1, lies 29 meV per atom below the crystal.", "This is the lowest state found from 29 collinear starts. The list's distances and energies, per Fe, are from rougher runs with fewer k-points, on the structure relaxed from parallel spins. With the two compared states relaxed and with the full k-points, the best other state lies 61 meV per Fe higher. The list leaves out further states, from +125 up."]}}